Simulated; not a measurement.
{"formula": "BaAgBiS3", "space_group": "P2_1/m", "property": "refractive index and optical absorption", "method": {"name": "r²SCAN with spin–orbit coupling, by independent particles, with the shift that would give HSE06's gap without the coupling, and without excitons, local fields or phonons", "program": "dft", "known_error": "In our tests it missed 15 measured gaps of compounds of Tl, Pb or Bi by 0.4 eV on average, mostly too low, and eight refractive indices were 4% too high."}, "notes": ["Each transition is smeared by 0.1 eV, which limits how well an onset is placed.", "The remaining notes are on the crystal's structure and ground state.", "r²SCAN+rVV10 puts Cu's and Ag's filled d levels too high, so such a compound's gap is typically 0.6 to 1.1 eV too narrow, and can close.", "With spin–orbit coupling a gap in r²SCAN+rVV10 is usually too narrow, so it needn't be nearer the real one than the gap without."], "caution": "Some of these results are doubtful; see the notes after them.", "values": {"refractive_index_at_long_wavelengths": 2.83, "electronic_permittivity": 8.03, "refractive_index_at_589_nm": 3.26, "refractive_index_at_589_nm_by_polarisation": {"along a": 3.15, "perpendicular to the ab plane": 3.24, "along b": 3.38}, "birefringence_at_long_wavelengths": 0.137, "birefringence_at_589_nm": 0.227, "abbe_number": null, "onset_of_direct_absorption_at_1_per_μm_eV": 1.83, "onset_above_band_gap_eV": 0.44, "onset_of_direct_absorption_at_10_per_μm_eV": 2.49, "direct_absorption_at_589_nm_per_μm": 3.3, "efficiency_of_an_ideal_solar_cell_0.5_μm_thick_by_direct_absorption_percent": 21.3}, "structure": {"cell": {"a": 8.448, "b": 4.158, "c": 9.164, "beta": 105.39}, "sites": [["Ag", "2e", 0.0899, 0.25, 0.0905], ["Ba", "2e", 0.2024, 0.25, 0.7476], ["Bi", "2e", 0.6761, 0.25, 0.6563], ["S", "2e", 0.103, 0.25, 0.3761], ["S", "2e", 0.554, 0.25, 0.3436], ["S", "2e", 0.7582, 0.25, 0.9818]], "relaxed_in": "r²SCAN+rVV10", "starting_structure": "a calculated one from the Alexandria database"}, "ground_state": {"method": "r²SCAN+rVV10", "program": "dft", "energy_above_hull_meV_per_atom": 22, "magnetic_order": "none"}, "notes_on_the_results": {"notes": ["Every transition is moved up by 0.49 eV, which without the coupling would make the least direct gap 1.99 eV, as in HSE06. The coupling narrows r²SCAN's least direct gap by 0.56 eV, to 0.94 eV, which the shift makes 1.43 eV. It narrows r²SCAN's band gap by 0.56 eV, and the same change turns the 1.94 eV in HSE06 into 1.38 eV.", "Direct absorption that is under 1 per μm, but can still matter in a thick piece, begins at the least direct gap of 1.43 eV.", "The polarisations' onsets lie close together: their spread, from where one reaches 1 per μm to where all do, is 0.05 eV.", "Up to 8 eV, the mean ε₂, smoothed, has peaks of 8.6 at 3.3 eV and 10 at 4.8 eV.", "Light of 589 nm lies above the direct gap, so the index there is the real part of a complex one, which we haven't tested and which can change fast with the wavelength. The mean index rises by 0.3045 from 656 to 486 nm, for an Abbe number of 7.4, which doesn't count, since the crystal absorbs at or near those wavelengths.", "Sunlight (AM1.5G) offers 33.6 mA/cm² above the band gap of 1.38 eV, of which a film 500 nm thick on a mirror, with no reflection at its front, absorbs 21.6. With only the radiative loss of a perfect absorber with that gap, a film's efficiency would be 21.3%.", "Without the coupling, by the same functional and shift, absorption would reach 1 per μm at 2.59 eV, which is 0.65 eV above its band gap of 1.94 eV; the spread between polarisations would be 0.32 eV; at 589 nm the absorption would be 0.33 per μm and the index 3.01; a film's efficiency would be 11.5%."]}, "run_times": {"this_property": ["r²SCAN single point, 2 runs (12 atoms): 13 s (36 k-points) and 26 s (140 k-points) on 4 vCPUs (AMD EPYC).", "r²SCAN single point with band energies (12 atoms, 36 k-points, bands at 86 k-points): 12 s on 16 vCPUs (AMD EPYC).", "r²SCAN single point with band energies (12 atoms, 36 k-points, bands at 25 k-points): 24 s on 4 vCPUs (AMD EPYC).", "HSE06 single point with band energies (12 atoms, 48 k-points, bands at 3 k-points): 44 s on 16 vCPUs (AMD EPYC).", "r²SCAN+SOC single point with band energies (12 atoms, 36 k-points, with a search for the band edges over many further k-points): 19 s on 16 vCPUs (AMD EPYC).", "r²SCAN+SOC single point with independent-particle optics (12 atoms, 120 k-points, 960-point k-mesh for the optics, 134 empty bands): 53 min on 16 vCPUs (AMD EPYC).", "r²SCAN single point with independent-particle optics (12 atoms, 120 k-points, 960-point k-mesh for the optics, 67 empty bands): 2.4 min on 16 vCPUs (AMD EPYC).", "r²SCAN single point with independent-particle optics (12 atoms, 60 k-points, 67 empty bands): 5.3 min on 4 vCPUs (AMD EPYC).", "Together these used 16 vCPU-hours."]}}